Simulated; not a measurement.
{"formula": "YNiIn", "space_group": "P-62m", "property": "relaxed structure and formation energy", "method": {"name": "r²SCAN", "program": "dft", "known_error": "On alloys and other crystals with few anions or none in our tests, it missed measured formation enthalpies by 0.05 eV per atom and volumes by 1.5% on average."}, "notes": ["A learned potential took the relaxation's first steps, and DFT finished it. No distortion of lower symmetry was looked for, except any that an order of spins or orbitals brings, so the crystal may be unstable against one.", "The hull is built from a list of measured and predicted phases of these elements, in the same method. Most of those were relaxed by a learned potential and then loosely by DFT, which in a few left the potential's cell as it was.", "In our tests the cohesive energies of 22 transition metals missed by 0.4 eV per atom on average, and a compound carries its elements' errors in proportion.", "The states at the Fermi level are averaged over about 0.1 eV.", "A label such as Ni1 counts that element's sites, in the structure's order."], "caution": "Some of these results are doubtful; see the notes after them.", "structure": {"cell": {"a": 7.43, "c": 3.767}, "sites": [["Y", "3f", 0.4112, 0, 0], ["Ni", "1a", 0, 0, 0], ["Ni", "2d", "1/3", "2/3", 0.5], ["In", "3g", 0.7468, 0, 0.5]], "relaxed_in": "r²SCAN", "before_relaxation": {"source": "a calculated one from the Materials Project", "space_group": "P-62m", "cell": {"a": 7.444, "c": 3.757}, "sites": [["Y", "3f", 0.4108, 0, 0], ["Ni", "1a", 0, 0, 0], ["Ni", "2d", "1/3", "2/3", 0.5], ["In", "3g", 0.7459, 0, 0.5]]}}, "values": {"formation_energy_eV_per_atom": -0.546, "energy_above_hull_meV_per_atom": 3, "cohesive_energy_eV_per_atom": 4.27, "band_gap_eV": 0.0, "states_at_fermi_level_per_eV_per_atom": 0.88, "unenhanced_sommerfeld_coefficient_mJ_per_K2_per_mol_of_atoms": 2.09, "density_g_per_cm3": 7.26, "volume_Å3_per_atom": 20.01, "magnetic_order": "none", "dimensions_of_bonding": 3, "is_polar": false, "nearest_neighbours_Å": {"Ni–In": 2.66, "Y–Ni": 2.93}, "neighbours": {"Y": "5 Ni (4 at 2.93 and 1 at 3.06 Å) and 6 In (2 at 3.13 and 4 at 3.27 Å)", "Ni1": "6 In at 2.66 Å and 3 Y at 3.06 Å", "Ni2": "3 In at 2.82 Å and 6 Y at 2.93 Å", "In": "4 Ni (2 at 2.66 and 2 at 2.82 Å), 6 Y (2 at 3.13 and 4 at 3.27 Å) and 2 In at 3.26 Å"}, "shortest_distances_of_other_pairs_Å": {"Y–Y": 3.77, "Ni–Ni": 3.77}, "lowest_mixture_of_other_formulas": [{"formula": "Y3Ni2In4", "space_group": "P-6", "share_of_atoms": 0.5, "formation_energy_eV_per_atom": -0.593, "structure_is_by_analogy": true}, {"formula": "Y2Ni2In", "space_group": "Cmmm", "share_of_atoms": 0.278, "formation_energy_eV_per_atom": -0.537, "structure_is_from": "the Materials Project"}, {"formula": "YNi2In", "space_group": "Pmma", "share_of_atoms": 0.222, "formation_energy_eV_per_atom": -0.466, "structure_is_by_analogy": true}], "energy_above_that_mixture_meV_per_atom": 3}, "notes_on_the_results": {"notes": ["The formation energy is relative to hcp Y (ferromagnetic in r²SCAN, unlike the real metal; the moments lower it by about 40 meV per atom), ferromagnetic fcc Ni and tetragonal In.", "Learned potentials relaxed some other structures of this formula and put them higher, and DFT didn't calculate them, so one may still be lower. The nearest is in space group Pnma, and is estimated to lie about 15 meV per atom higher.", "The relaxed crystal is itself among the listed phases, one from the Materials Project, and the Materials Project or the COD lists a sample in its space group.", "No lower state came from starting with parallel spins."]}, "run_times": {"relaxation_and_ground_state": ["r²SCAN single point, 5 runs (9 atoms): from 7 s (225 k-points, light settings) to 58 s (225 k-points, spin-polarised, light settings) on 4 vCPUs (AMD EPYC), summing to 2.2 min.", "r²SCAN relaxation (9 atoms, 250 k-points, 8 steps): 61 s on 4 vCPUs (AMD EPYC).", "r²SCAN relaxation (9 atoms, 637 k-points, 6 steps): 40 s on 16 vCPUs (AMD EPYC).", "r²SCAN single point with band energies (9 atoms, 297 k-points, bands at 128 k-points): 25 s on 16 vCPUs (Intel Xeon).", "Together these used 30 vCPU-minutes."]}}